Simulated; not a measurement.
{"formula": "Ba2In5P5", "space_group": "Pnma", "property": "orbital make-up of the electronic states", "method": {"name": "r²SCAN+rVV10, with Löwdin's projections of the states", "program": "our DFT code", "known_error": "In our tests on 61 crystals, our DFT code and VASP agreed within 0.05 eV on a centre and 1 point on a share nine times in ten, but another choice of orbitals often changes a share by 10 to 60% of itself, and typically moves a centre by 0.1 eV, or by 0.3 for an early metal's d and 0.7 for a metal's p."}, "notes": ["Our DFT code projects the states on free atoms' orbitals, made orthogonal by Löwdin's method, and our own script averages over energy, so counts and shares are approximate.", "A shell's centre is the mean energy of the middle 80% of its filled states, over all its element's atoms, and its marks are the means around their 10% and 90% points. Its count includes its share of the bonds, so a formally empty shell has one too.", "Energies are from the valence-band top, and states are counted down to −17 eV. A shell may have gaps between its marks, so its centre is a mean and needn't be a level. Weight in a distant band can pull a mark far out, and the centre too.", "The shares of the highest filled and the lowest empty state are means over any states that are degenerate with them. Those within 0.3 eV can differ, since a flatter band nearby can outweigh that state.", "The rest of the states lies in shells that aren't named, such as most elements' outer s, or in no orbital, as between the atoms. Most metals' empty p shells aren't projected on, so their neighbours' counts and shares take in part of that weight.", "The empty d shell of Ba is projected on for the shares, and not for the counts.", "The d shell of Ba is wide enough to take in part of the neighbours' states, so its weight in the filled states can be too high.", "These states are calculated without spin–orbit coupling, which would split Ba 5p and In 5p."], "caution": "The crystal's structure or ground state is in some doubt; see the notes after the results.", "values": {"filled_shells": {"Ba 5p": {"electrons_per_atom": 6.0, "centre_eV": -13.95, "lower_mark_eV": -14.4, "upper_mark_eV": -12.8}, "In 5s": {"electrons_per_atom": 1.1, "centre_eV": -6.15, "lower_mark_eV": -11.0, "upper_mark_eV": -2.5}, "In 5p": {"electrons_per_atom": 1.8, "centre_eV": null, "lower_mark_eV": null, "upper_mark_eV": -1.4}, "P 3p": {"electrons_per_atom": 4.1, "centre_eV": -2.91, "lower_mark_eV": -5.9, "upper_mark_eV": -1.4}}, "shares_within_0.3_eV_of_the_valence_band_top_percent": {"P 3p": 58, "In 5p": 18, "In 5s": 12, "Ba 5d": 7, "the rest": 4}, "shares_within_0.3_eV_of_the_conduction_band_bottom_percent": {"Ba 5d": 45, "In 5p": 13, "In 5s": 13, "P 3p": 12, "the rest": 18}, "shares_of_the_highest_filled_state_percent": {"P 3p": 57, "In 5p": 15, "In 5s": 15, "Ba 5d": 9, "the rest": 4}, "shares_of_the_lowest_empty_state_percent": {"Ba 5d": 35, "In 5s": 14, "In 5p": 11, "P 3p": 8, "the rest": 32}}, "structure": {"cell": {"a": 17.316, "b": 4.17, "c": 17.519}, "sites": [["Ba", "4c", 0.0196, 0.25, 0.1216], ["Ba", "4c", 0.0415, 0.25, 0.63], ["In", "4c", 0.1576, 0.25, 0.3102], ["In", "4c", 0.1717, 0.25, 0.9412], ["In", "4c", 0.2897, 0.25, 0.6258], ["In", "4c", 0.3134, 0.25, 0.2767], ["In", "4c", 0.3298, 0.25, 0.9725], ["P", "4c", 0.084, 0.25, 0.4412], ["P", "4c", 0.1046, 0.25, 0.8088], ["P", "4c", 0.3025, 0.25, 0.1249], ["P", "4c", 0.3849, 0.25, 0.5116], ["P", "4c", 0.3917, 0.25, 0.7353]], "relaxed_in": "r²SCAN+rVV10", "starting_structure": "a measured one from the Crystallography Open Database"}, "ground_state": {"method": "r²SCAN+rVV10", "program": "our DFT code", "energy_above_hull_meV_per_atom": 0, "magnetic_order": "none"}, "notes_on_the_results": {"notes": ["Part of In 5p lies far down, among the s bands, which pull its lower mark down to −11.0 eV, and can pull its centre too, which comes out at −4.63 eV, so neither is given as a value.", "The highest energy at which Ba 5p holds most of the states is −13.28 eV, and the next band begins 1.20 eV above that.", "The remaining notes are on the crystal's structure and ground state.", "At its size, the gap in r²SCAN+rVV10 is typically 20 to 40% too narrow, by our tests, and can be under half the real one."]}, "run_times": {"this_property": ["Our DFT code, r²SCAN+rVV10 single point with density of states, 2 runs (48 atoms, 63 k-points, 208-point k-mesh for the density of states): 7.0 to 9.0 min each on 16 vCPUs (AMD EPYC).", "Of these, the runs added for the analysis of the shells (methods run: r²SCAN+rVV10) used 2.4 vCPU-hours.", "Of these, the runs added for the analysis of the band edges (methods run: r²SCAN+rVV10) used 1.9 vCPU-hours.", "A calculation may also rest on runs that weren't added for it."]}}